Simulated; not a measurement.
{"formula": "Y2Ni3Cu", "space_group": "P6_3/mmc", "property": "optical response and colour of a metal", "method": {"name": "r²SCAN", "program": "dft", "known_error": "In our tests on 21 metals, its reflectance near 633 nm missed the measured one by 4 percentage points in the median, but by 19 to 28 in copper, TiN and AuAl₂, and in an earlier test by 38 in VN."}, "notes": ["The spectrum is that of independent particles, without local fields or spin–orbit coupling. The free electrons' damping isn't calculated, but taken as 0.1 eV. The transitions between bands are smeared by 0.1 eV, and their lifetimes, which would smooth peaks and dips, are left out.", "A reflectance is a flat surface's at normal incidence, and the colour is that of its mirror reflection in daylight. They and ε are means over polarisations. The film is free-standing and has that mean ε, and the sunlight is AM1.5G. The sphere is far smaller than the wavelength, and a value for a range is a mean over photon energy.", "The lowest plasmon is taken as the first energy at which ε₁ rises through zero with an ε₂ under 2, or under 5 if that zero is sharp. The strongest peak of energy loss can lie far higher. Over 8 eV ε₁ often grazes zero, so the plasmon can be many eV wide, and another zero could have counted. Its energy hasn't been tested against measurement."], "structure": {"cell": {"a": 5.139, "c": 8.124}, "sites": [["Y", "4f", "1/3", "2/3", 0.0606], ["Ni", "6h", 0.8347, 0.6694, 0.25], ["Cu", "2a", 0, 0, 0]], "relaxed_in": "r²SCAN", "starting_structure": "a calculated one from the Alexandria database"}, "values": {"unscreened_plasma_energy_of_free_electrons_eV": 3.21, "least_unscreened_plasma_energy_over_polarisations_eV": 2.85, "polarisation_of_plasmon_and_onset": "along c", "lowest_plasmon_eV": 11.07, "interband_onset_eV": null, "reflectance_percent": {"450 nm": 58, "550 nm": 61, "633 nm": 65, "650 nm": 65}, "permittivity_at_633_nm": {"ε1": -8.3, "ε2": 27}, "interband_ε2": {"0.5 eV": 68, "0.75 eV": 75, "1 eV": 41, "1.25 eV": 32, "1.5 eV": 32, "2 eV": 25, "3 eV": 13, "5 eV": 6.0}, "plasmonic_quality_−ε1/ε2_at_633_nm": 0.3, "colour_CIELAB": {"L*": 83, "a*": 1, "b*": 3, "C*": 3}, "sunlight_absorbed_by_an_opaque_piece_percent": 37, "daylight_through_a_10_nm_film_percent": 19, "width_of_hyperbolic_range_eV": 0.0, "absorption_of_a_small_sphere_in_water_um2_per_um3": {"400 to 700 nm": 15, "700 to 1350 nm": 4.2}, "mean_interband_ε2_from_800_to_2500_nm": 49}, "ground_state": {"method": "r²SCAN", "program": "dft", "energy_above_hull_meV_per_atom": 25, "magnetic_order": "none"}, "notes_on_the_results": {"notes": ["The free electrons' plasma energy is 3.21 eV (2.8 across c and 3.8 along c). The plasmon is given for light polarised along c, where the crystal conducts best. That polarisation's ε₁ first rises through zero at 0.48 eV, but with an ε₂ of 84 that is too damped to count as a plasmon. The lowest zero that is sharp, or has little loss, is the plasmon at 11.07 eV.", "Up to 8 eV, the mean ε₂ of the transitions between bands has a local peak of 82 at 0.6 eV. For light polarised along c, the ε₂ of the transitions between bands is already over 1 at 0.3 eV, the lowest energy that is looked at, so no onset is given. A clear window, in which it stays under 1 just above the plasmon, is looked for only where the plasmon lies under 5 eV.", "At 633 nm, depending on the polarisation, it reflects 66% across c and 62% along c, a contrast of 4 points.", "The absorption of a small sphere of it in water has no strong, clear peak between 0.5 and 5 eV, but rises to 84 μm² per μm³ by 5 eV. The sphere's plasmon needs ε₁ near −3.5 and a small ε₂.", "From 1.59 eV to 1.79 eV, ε₁ is negative for one polarisation and positive for another, and that is the widest of several such stretches. But to count as hyperbolic it has to be larger in size than ε₂ in both, and no such range is 0.05 eV wide. Within that stretch it comes nearest at 1.69 eV, where ε is −2.9 + 33i across c and 3.0 + 32i along c."]}, "run_times": {"this_property": ["r²SCAN single point with independent-particle optics (12 atoms, 486 k-points, 204 bands, k·p interpolation between the k-points): 2.8 min on 4 vCPUs (AMD EPYC)."]}}